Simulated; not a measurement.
{"formula": "Ti2N2BrCl", "space_group": "Pmm2", "property": "one free layer's structure and bands, and the energy to peel it off the crystal", "method": {"name": "r²SCAN+rVV10, with HSE06 for the gap that is marked so", "program": "dft", "known_error": "In our tests its exfoliation energies lay within the wide scatter of measurements for three crystals and 35% under the one measurement for a fourth, the gaps of 11 monolayers were on average a fifth narrower than tunnelling spectra give on a substrate (which itself narrows them), and the ionisation energies of three dichalcogenides were within 0.15 eV of the usual values on a substrate, so that with the narrow gaps their affinities came out 0.4 to 0.6 eV too large, while wide-gap BN's ionisation energy was 1.5 eV too small. Those tests were all without HSE06."}, "notes": ["A layer's two faces differ, and the crystal's layers all point one way, so the free layer's energy includes that of the field across it, which the crystal lacks.", "The layer is polar, so its ionisation energies and affinities are for its lower face and then its upper one, by the heights in its structure.", "The layer's values leave out spin–orbit coupling.", "The shortest contact between the crystal's layers is Br–Cl.", "The layer was relaxed with about 14 Å of vacuum between its images, keeping its symmetry, and wasn't tested for distortions or unstable vibrations. Its cell is converged to about 0.3% by its stress, with any steps made between relaxations in fixed cells.", "The space group and the ground state are the bulk crystal's, as are the sizes of the errors in the later notes, though their warnings about the method hold for the layer too."], "caution": "Some of these results are doubtful; see the notes after them.", "structure": {"free_layer": {"layer_group_in_its_standard_setting": "pmm2", "cell": {"a": 3.304, "b": 3.917, "gamma": 90.0}, "columns": ["element", "x", "y", "height_Å"], "atoms": [["Ti", 0.0, 0.0, -0.847], ["Ti", 0.5, 0.5, 0.681], ["N", 0.0, 0.5, -0.434], ["N", 0.5, 0.0, 0.279], ["Br", 0.0, 0.5, 2.671], ["Cl", 0.5, 0.0, -2.671]], "relaxed_in": "r²SCAN+rVV10"}, "bulk_crystal": {"cell": {"a": 3.304, "b": 3.917, "c": 8.07}, "sites": [["Ti", "1a", 0, 0, 0], ["Ti", "1d", 0.5, 0.5, 0.1891], ["N", "1b", 0, 0.5, 0.0503], ["N", "1c", 0.5, 0, 0.1391], ["Br", "1b", 0, 0.5, 0.4349], ["Cl", "1c", 0.5, 0, 0.7734]], "relaxed_in": "r²SCAN+rVV10", "starting_structure": "a calculated one from the Open Quantum Materials Database"}}, "values": {"exfoliation_energy_meV_per_Å2": 15.6, "exfoliation_energy_meV_per_atom": 34, "layer_band_gap_eV": 0.89, "layer_gap_is_direct": true, "layer_valence_top_at": "Γ", "layer_conduction_bottom_at": "Γ", "layer_band_gap_hse06_eV": 1.6, "layer_ionisation_energy_eV": [6.85, 6.47], "layer_electron_affinity_eV": [5.96, 5.58], "layer_step_in_vacuum_level_eV": 0.39, "layer_magnetic_order": "none", "layer_thickness_between_outermost_nuclei_Å": 5.34, "layer_strain_when_freed_percent": 0.0, "layer_spacing_in_the_crystal_Å": 8.07, "shortest_contact_between_layers_Å": 3.75}, "ground_state": {"method": "r²SCAN+rVV10", "program": "dft", "energy_above_hull_meV_per_atom": 2, "magnetic_order": "none"}, "notes_on_the_results": {"notes": ["Where the edges lie is less sure than the gap, since other valleys may come close.", "In HSE06, by the DFT code, at the same positions and without spin–orbit coupling or a dipole correction, the layer's gap is 1.60 eV, direct or nearly so. The crystal's gap in HSE06 is 1.60 eV.", "The remaining notes are on the crystal's structure and ground state.", "At its size, the gap in r²SCAN+rVV10 is typically 20 to 40% too narrow, by our tests, and can be under half the real one."]}, "run_times": {"this_property": ["r²SCAN+rVV10 single point, 5 runs (6 atoms): from 16 s (80 k-points, cell with vacuum) to 24 s (400 k-points) on 4 vCPUs (Intel Xeon), summing to 98 s.", "r²SCAN+rVV10 relaxation in a fixed cell, 3 runs (6 atoms, 80 k-points, cell with vacuum): from 28 s (4 steps) to 28 s (5 steps) on 4 vCPUs (Intel Xeon), summing to 84 s.", "r²SCAN+rVV10 single point with band energies (6 atoms, 80 k-points, bands at 114 k-points, cell with vacuum): 9 s on 16 vCPUs (Intel Xeon).", "r²SCAN+rVV10 single point with band energies (6 atoms, 80 k-points, bands at 9 k-points, cell with vacuum): 20 s on 4 vCPUs (Intel Xeon).", "HSE06 single point with band energies (6 atoms, 70 k-points, bands at 1 k-point): 21 s on 16 vCPUs (Intel Xeon).", "HSE06 single point (6 atoms, 128 k-points): 9 s on 16 vCPUs (AMD EPYC).", "Together these used 24 vCPU-minutes."]}}